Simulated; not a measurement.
{"title": "The resistivity that dilute B adds to WSi2", "method": "Plane-wave PAW DFT in our DFT code, at 570 eV with a Fermi–Dirac smearing of 0.1 eV. In a small cell of 81 sites, r²SCAN relaxed each defect from one or more shaken starts with no symmetry, and the lowest end was searched for lower electronic and magnetic states in each functional but LAK, which is run without spin, and only where r²SCAN finds no moment. A moment that gains under 0.01 eV is dropped. That form, and up to two within 0.2 eV of it, were then relaxed with their symmetry held in a large cell of 225 sites at the crystal's own lattice, which chose between them. The resistivity is that of a lone defect in the infinite metal, to all orders in the large cell's self-consistent potential (on 3×3×3 k-points), and is averaged over its equivalent sites and orientations. One at.% is one defect for each 100 of the crystal's atoms. At the W site, a separate search in that small cell began with the guest in holes beside the empty site, or in the place of an unlike neighbour that had moved onto it. A few of its lowest new ends were further starts, and were ranked in the large cell too. One is taken if it's lower by about 0.02 eV or more. At the W site, a lower form of another sort, with the guest well off that site or a host atom off its own, is given separately, as a pair. Its gain is from the final runs, while the energies of the next lowest ends are the relaxations', so the two can differ. PBEsol, RPBE and LAK take the same structure, scaled to their own volume of the crystal. It's the cold, dilute limit, with no phonons, clusters or Kondo effect, and with no spin–orbit coupling unless that is named.", "our tests": "In our r²SCAN tests on about ten symmetric defects in six good metals, a denser mesh or a smearing of 0.04 eV changed the resistivity by at most 2%, and a cell of half the size by at most 4% (or 5% for one very weak scatterer). On 28 impurities' places, about twice as many fresh starts of the same kinds found nothing lower by more than about 0.01 eV, but other kinds of start often did. The functionals' spread is no bound on the error. Every guest between the sites also had a separate search, which began with it in a host atom's place. That found a lower form for about one in twelve, all in compounds, and their records give that form or tell of it. About half of all the guests between the sites also had a wider search in VASP, which led to a form lower than ours for about 4% of them, so some of the rest probably have one too. Where H, B, C, N, O, F, P, S, Cl or Ar stands for a host atom, it was also searched from farther off that site. That found a lower form or pair at about one site in five, as their records say. Other guests had that search only in a few roomy hosts. About 600 of the searched sites also had a wider search in VASP, which led to a still lower form or pair at about 4% of them, so some of the rest probably have one too.", "lab check": "This method passed its lab check on elemental metals. The main method differed from the measured residual resistivities of 67 solutes and vacancies, in 12 elemental metals, by 30% on average, where our limit for passing is 35%. The 6 vacancies were off by a factor of 1.6 on average (5 too high), and the 12 solutes in cobalt by a factor of 1.6 on average (11 too low). The worst was a magnetic solute, too low by a factor of 4.9 in r²SCAN, but within a quarter in three other functionals. The main method differed from 6 less certain values, among them Ru's only two, by a factor of 2.3 on average. We found no measurement for Rh, Ir or a compound.", "host": {"formula": "WSi2", "structure": "C11b", "space group": "I4/mmm (139)", "a, b and c in r²SCAN, Å": [3.212, 3.212, 7.804]}, "defects": [{"defect": "B between the sites", "the added resistivity in the dilute limit, in µΩ·cm per at.%, as a mean over directions": {"r²SCAN": 66.8, "PBEsol": 52.6, "RPBE": 56.5, "LAK": 76.4}, "the methods' range, as % of their mean": 38, "that resistivity along each axis, in r²SCAN": {"a": 65.6, "c": 69.1}, "that resistivity from the small cell, in r²SCAN": {"relaxed": 115.0, "relaxed, with spin–orbit coupling": 122.0}, "the relaxed defect, in r²SCAN": {"nearest atoms' distances from it, Å (and those of their sites in the perfect crystal)": ["4 Si at 1.99 (1.74)", "4 W at 2.48 (2.53)"], "largest move of a host atom, Å": 0.26, "swelling of the crystal at a fixed number of sites, Å³, from the stress": 6.8, "Bader charge, e": -2.34, "host atoms' median Bader charges, e": {"W": 0.1, "Si": -0.05}}, "search": {"starts": 7, "of which ended in this form": 3, "next lowest ends, in r²SCAN": [{"eV higher, in the small cell": 1.16, "nearest atoms": {"W": 2, "Si": 4}, "shortest distance, Å": 1.93}, {"eV higher, in the small cell": 1.69, "nearest atoms": {"Si": 2}, "shortest distance, Å": 1.76}]}, "doubts": ["Some of these results are doubtful; see the notes after them."], "notes_on_the_results": {"doubts": ["Defects add very much in this crystal, as they do in semimetals. The value is only the slope at vanishing concentration, with the pure, cold crystal's Fermi level. A whole at.% would shift and blur the bands, and may add far less, as it may at room temperature.", "The small cell's value is 72% higher, so the large one's may not have converged.", "Its r²SCAN energy of formation is about 0.3 eV lower than in the small cell, and so may not have converged.", "In r²SCAN, PBEsol, RPBE and LAK the program warns that the defect's disturbance fills the supercell."]}}, {"defect": "B bound to a vacancy on the W site", "the added resistivity in the dilute limit, in µΩ·cm per at.%, as a mean over directions": {"r²SCAN": 115.0, "PBEsol": 110.0, "RPBE": 110.0, "LAK": 117.0}, "the methods' range, as % of their mean": 6, "that resistivity along each axis, in r²SCAN": {"a": 124.0, "c": 95.7}, "that resistivity from the small cell, in r²SCAN": {"relaxed": 127.0, "with the host's atoms left on their sites": 153.0, "relaxed, with spin–orbit coupling": 140.0}, "the relaxed defect, in r²SCAN": {"nearest atoms' distances from it, Å (and those of their sites in the perfect crystal)": ["2 Si at 1.95 (1.77)", "1 Si at 2.08 (2.11)", "1 W at 2.28 (2.31)"], "largest move of a host atom, Å": 0.19, "distance from the site's middle, Å": 1.3, "swelling of the crystal at a fixed number of sites, Å³, from the stress": 2.6, "Bader charge, e": -1.82, "host atoms' median Bader charges, e": {"W": 0.1, "Si": -0.05}}, "search": {"starts": 6, "of which ended in this form": 3, "next lowest ends, in r²SCAN": [{"eV higher, in the large cell": 0.16, "nearest atoms": {"Si": 4, "W": 1}, "shortest distance, Å": 2.12}, {"eV higher, in the small cell": 0.32, "nearest atoms": {"Si": 4}, "shortest distance, Å": 1.97}]}, "doubts": ["Some of these results are doubtful; see the notes after them."], "notes_on_the_results": {"doubts": ["Defects add very much in this crystal, as they do in semimetals. The value is only the slope at vanishing concentration, with the pure, cold crystal's Fermi level. A whole at.% would shift and blur the bands, and may add far less, as it may at room temperature.", "In r²SCAN it's only metastable, since the same atoms are 0.47 eV lower as a pair: B in a hole 2.6 Å from a vacancy on the W site."]}}, {"defect": "B on the Si site", "the added resistivity in the dilute limit, in µΩ·cm per at.%, as a mean over directions": {"r²SCAN": 8.58, "PBEsol": 7.13, "RPBE": 7.5, "LAK": 9.45}, "the methods' range, as % of their mean": 28, "that resistivity along each axis, in r²SCAN": {"a": 9.75, "c": 6.23}, "that resistivity from the small cell, in r²SCAN": {"relaxed": 14.2, "with the host's atoms left on their sites": 14.5, "relaxed, with spin–orbit coupling": 15.6}, "the relaxed defect, in r²SCAN": {"nearest atoms' distances from it, Å (and those of their sites in the perfect crystal)": ["1 Si at 2.38 (2.42)", "4 W at 2.51 (2.54)", "4 Si at 2.63 (2.71)", "1 W at 2.78 (2.77)"], "largest move of a host atom, Å": 0.09, "distance from the site's middle, Å": 0.16, "swelling of the crystal at a fixed number of sites, Å³, from the stress": -5.3, "Bader charge, e": -0.56, "host atoms' median Bader charges, e": {"W": 0.1, "Si": -0.05}}, "search": {"starts": 6, "of which ended in this form": 6}, "doubts": ["Some of these results are doubtful; see the notes after them."], "notes_on_the_results": {"doubts": ["Defects add very much in this crystal, as they do in semimetals. The value is only the slope at vanishing concentration, with the pure, cold crystal's Fermi level. A whole at.% would shift and blur the bands, and may add far less, as it may at room temperature.", "The small cell's value is 66% higher, so the large one's may not have converged.", "In r²SCAN, PBEsol, RPBE and LAK the program warns that the defect's disturbance fills the supercell."]}}], "lower pairs": [{"defect": "B in a hole 2.6 Å from a vacancy on the W site", "the added resistivity in the dilute limit, in µΩ·cm per at.%, as a mean over directions": {"r²SCAN": 363.0, "PBEsol": 318.0, "RPBE": 334.0, "LAK": 397.0}, "the methods' range, as % of their mean": 22, "its energy less that of B bound to a vacancy on the W site, which has the same atoms, eV": {"r²SCAN": -0.47, "PBEsol": -0.32, "RPBE": -0.36}, "that resistivity along each axis, in r²SCAN": {"a": 393.0, "c": 303.0}, "that resistivity from the small cell, in r²SCAN": {"relaxed": 347.0, "with the host's atoms left on their sites": 434.0, "relaxed, with spin–orbit coupling": 365.0}, "the relaxed defect, in r²SCAN": {"nearest atoms' distances from it, Å (and those of their sites in the perfect crystal)": ["1 Si at 1.96 (1.66)", "1 Si at 1.97 (1.75)", "2 Si at 1.99 (1.77)", "2 W at 2.44 (2.46)"], "largest move of a host atom, Å": 0.3, "distance from the site's middle, Å": 2.62, "swelling of the crystal at a fixed number of sites, Å³, from the stress": 4.4, "Bader charge, e": -2.46, "host atoms' median Bader charges, e": {"W": 0.1, "Si": -0.05}}, "search": {"starts": 7, "of which ended in this form": 1, "next lowest ends, in r²SCAN": [{"eV higher, in the large cell": 0.48, "nearest atoms": {"Si": 3, "W": 1}, "shortest distance, Å": 1.95}]}, "doubts": ["Some of these results are doubtful; see the notes after them."], "notes_on_the_results": {"doubts": ["Defects add very much in this crystal, as they do in semimetals. The value is only the slope at vanishing concentration, with the pure, cold crystal's Fermi level. A whole at.% would shift and blur the bands, and may add far less, as it may at room temperature."]}}], "where it sits": {"about": "Each place's energy over the lowest one's, in eV, with any host atom that it replaces returned to the crystal. Vibrations are left out, and this doesn't say how much dissolves. The energies depend on the host's chemical potentials, and are given at the two outer bounds, where one of its own point defects costs nothing. A compound that forms a second phase first can stop an eV or more short of either. A functional is left out if those defects lack it, or if in it they would form by themselves. A place that is lowest at both bounds is lowest at any composition, and otherwise these don't settle it.", "at the bound that is rich in W": {"between the sites": {"r²SCAN": 2.94, "PBEsol": 2.9, "RPBE": 2.78}, "bound to a vacancy on the W site": {"r²SCAN": 8.09, "PBEsol": 7.79, "RPBE": 7.27}, "on the Si site": {"r²SCAN": 0.0, "PBEsol": 0.0, "RPBE": 0.0}, "in a hole 2.6 Å from a vacancy on the W site": {"r²SCAN": 7.62, "PBEsol": 7.47, "RPBE": 6.91}}, "at the bound that is rich in Si": {"between the sites": {"r²SCAN": 0.83, "PBEsol": 0.68, "RPBE": 0.72}, "bound to a vacancy on the W site": {"r²SCAN": 0.47, "PBEsol": 0.32, "RPBE": 0.36}, "on the Si site": {"r²SCAN": 0.65, "PBEsol": 0.42, "RPBE": 0.37}, "in a hole 2.6 Å from a vacancy on the W site": {"r²SCAN": 0.0, "PBEsol": 0.0, "RPBE": 0.0}}, "halfway between those": {"between the sites": {"r²SCAN": 1.56, "PBEsol": 1.58, "RPBE": 1.56}, "bound to a vacancy on the W site": {"r²SCAN": 3.96, "PBEsol": 3.85, "RPBE": 3.63}, "on the Si site": {"r²SCAN": 0.0, "PBEsol": 0.0, "RPBE": 0.0}, "in a hole 2.6 Å from a vacancy on the W site": {"r²SCAN": 3.49, "PBEsol": 3.53, "RPBE": 3.27}}}, "series": ["The resistivity of B between the sites in conductors for wiring (those whose own defects typically add over 60 µΩ·cm per at.%)", "The resistivity of foreign atoms between the sites of WSi2", "The resistivity of B in place of an atom in conductors for wiring (those whose own defects typically add over 60 µΩ·cm per at.%)", "The resistivity of foreign atoms on the W site of WSi2", "The resistivity of foreign atoms on the Si site of WSi2", "The resistivity of B paired with a vacancy or a displaced atom in conductors for wiring (those whose own defects typically add over 60 µΩ·cm per at.%)"], "structures, in r²SCAN": {"crystal": {"primitive vectors, Å": [[0.0, -3.2116, 0.0], [-3.2116, 0.0, 0.0], [1.6058, -1.6058, -3.902]], "atoms, Å": ["W 0 0 0", "Si -1.6058 -1.6058 -1.289", "Si 0 -3.2116 -2.6131"], "supercell, in primitive vectors": [[0, 5, 0], [-5, 0, 0], [-4, -1, 3]]}, "B between the sites": {"place in the crystal, Å": [0.0, -1.606, -1.951], "nearest atoms, from there": ["B 0 0 0", "Si 0 1.866 -0.706", "Si -1.866 0 0.706", "Si 0 -1.866 -0.706", "Si 1.866 0 0.706", "W 1.583 0 -1.905", "W -1.583 0 -1.905", "W 0 -1.583 1.905", "W 0 1.583 1.905", "Si 0 1.619 -3.248", "Si 0 -1.619 -3.248", "Si 1.619 0 3.248", "Si -1.619 0 3.248", "Si -1.634 -3.241 0.674", "Si 1.634 -3.241 0.674", "Si -1.634 3.241 0.674", "Si -3.241 1.634 -0.674", "Si 1.634 3.241 0.674", "Si 3.241 1.634 -0.674", "Si -3.241 -1.634 -0.674", "Si 3.241 -1.634 -0.674"]}, "B bound to a vacancy on the W site": {"place in the crystal, Å": [0.0, 0.0, 0.0], "nearest atoms, from there": ["B 0 1.043 0.784", "Si -1.566 -1.556 -1.247", "Si 1.566 -1.556 -1.247", "Si -1.614 1.55 -1.264", "Si 1.614 1.55 -1.264", "Si 0 -0.014 -2.587", "Si 0 0.055 2.611", "Si 1.628 -1.63 1.236", "Si -1.628 -1.63 1.236", "Si 1.787 1.614 1.331", "Si -1.787 1.614 1.331", "W 0 3.189 0.002", "W 0 -3.205 -0.003", "W -3.252 -0.019 -0.008", "W 3.252 -0.019 -0.008", "Si 0 -3.211 2.598", "Si 0 3.214 -2.607", "Si 0 -3.214 -2.609", "Si -3.23 -0.011 -2.615", "Si 3.23 -0.011 -2.615", "Si 3.24 -0.01 2.609", "Si -3.24 -0.01 2.609", "Si 0 3.243 2.646", "W 1.591 -1.581 3.859", "W -1.591 -1.581 3.859", "W 1.606 1.597 -3.886", "W -1.606 1.597 -3.886"]}, "B on the Si site": {"place in the crystal, Å": [-1.606, -1.606, -1.289], "nearest atoms, from there": ["B 0 0 0.155", "Si 0 0 2.533", "Si 1.55 1.55 -1.292", "Si -1.55 1.55 -1.292", "Si 1.55 -1.55 -1.292", "Si -1.55 -1.55 -1.292", "W 1.589 -1.589 1.277", "W -1.589 -1.589 1.277", "W 1.589 1.589 1.277", "W -1.589 1.589 1.277", "W 0 0 -2.621", "Si 0 -3.2 -0.002", "Si 0 3.2 -0.002", "Si -3.2 0 -0.002", "Si 3.2 0 -0.002", "Si 0 3.204 2.573", "Si -3.204 0 2.573", "Si 3.204 0 2.573", "Si 0 -3.204 2.573", "W 0 3.209 -2.611", "W 3.209 0 -2.611", "W -3.209 0 -2.611", "W 0 -3.209 -2.611"]}, "B in a hole 2.6 Å from a vacancy on the W site": {"place of the site that lost its atom, Å": [0.0, 0.0, 0.0], "nearest atoms, from there": ["Si -1.541 1.548 1.259", "Si -1.541 -1.548 1.259", "Si 1.578 1.555 1.26", "Si 1.578 -1.555 1.26", "Si 1.602 1.572 -1.23", "Si 1.602 -1.572 -1.23", "Si 0.245 0 -2.576", "Si 0.014 0 2.593", "B -1.65 0 -2.038", "Si -1.587 1.812 -1.215", "Si -1.587 -1.812 -1.215", "W -3.184 0 -0.047", "W 0.018 -3.215 0.006", "W 0.018 3.215 0.006", "W 3.236 0 0.009", "Si -3.216 0 2.598", "Si 0.007 3.216 2.612", "Si 0.007 -3.216 2.612", "Si 3.228 0 2.615", "Si 0.026 3.234 -2.618", "Si 0.026 -3.234 -2.618", "Si 3.252 0 -2.606", "Si -3.506 0 -2.654", "W -1.615 1.596 -3.88", "W -1.615 -1.596 -3.88", "W -1.602 1.6 3.885", "W -1.602 -1.6 3.885"]}}, "run_times": ["r²SCAN relaxation of the perfect crystal in our DFT code (3 atoms): 11 s on 8 vCPUs (AMD EPYC).", "r²SCAN relaxations from several starts, without symmetry, in our DFT code, 4 runs (81 to 82 atoms): 327 to 1,382 s each on 16 vCPUs (AMD EPYC, Intel Xeon, Intel Xeon 6975P-C).", "r²SCAN search for lower electronic states in our DFT code, 4 runs (81 to 82 atoms): 563 to 966 s each on 16 vCPUs (Intel Xeon, Intel Xeon 6975P-C).", "PBEsol stresses of the perfect crystal, for its volume, in our DFT code (3 atoms): 13 s on 8 vCPUs (AMD EPYC).", "PBEsol search for lower electronic states in our DFT code, 4 runs (81 to 82 atoms): 131 to 310 s each on 16 vCPUs (AMD EPYC, Intel Xeon).", "RPBE stresses of the perfect crystal, for its volume, in our DFT code (3 atoms): 18 s on 8 vCPUs (AMD EPYC).", "RPBE search for lower electronic states in our DFT code, 4 runs (81 to 82 atoms): 100 to 777 s each on 16 vCPUs (AMD EPYC, Intel Xeon).", "r²SCAN relaxation in our DFT code, 5 runs (225 to 226 atoms): 181 to 1,368 s each on 16 vCPUs (AMD EPYC, AMD EPYC 9755, Intel Xeon, Intel Xeon 6975P-C).", "r²SCAN residual resistivity in our DFT code, 11 runs (81 to 226 atoms): 79 to 685 s each on 16 vCPUs (AMD EPYC, AMD EPYC 9R45, Intel Xeon, Intel Xeon 6975P-C).", "PBEsol residual resistivity in our DFT code, 4 runs (225 to 226 atoms): 192 to 1,337 s each on 16 vCPUs (AMD EPYC, Intel Xeon).", "RPBE residual resistivity in our DFT code, 4 runs (225 to 226 atoms): 238 to 781 s each on 16 vCPUs (AMD EPYC, Intel Xeon).", "LAK stresses of the perfect crystal, for its volume, in our DFT code (3 atoms): 16 s on 8 vCPUs (AMD EPYC).", "LAK residual resistivity in our DFT code, 4 runs (225 to 226 atoms): 306 to 1,081 s each on 16 vCPUs (AMD EPYC, AMD EPYC 9R45, Intel Xeon).", "r²SCAN+SOC residual resistivity in our DFT code, 2 runs (81 to 82 atoms): 406 to 784 s each on 16 vCPUs (AMD EPYC, Intel Xeon).", "r²SCAN single point on the perfect supercell in our DFT code, 2 runs (81 to 225 atoms): 11 to 46 s each on 16 vCPUs (AMD EPYC).", "PBEsol single point on the perfect supercell in our DFT code (225 atoms): 43 s on 16 vCPUs (AMD EPYC).", "RPBE single point on the perfect supercell in our DFT code (225 atoms): 42 s on 16 vCPUs (AMD EPYC).", "r²SCAN stresses of the perfect crystal, for its volume, in our DFT code (3 atoms): 19 s on 8 vCPUs (AMD EPYC).", "r²SCAN+SOC residual resistivity in our DFT code, in which at least one calculation stopped for want of memory, 2 runs: 267 to 611 s each on 16 vCPUs (AMD EPYC, Intel Xeon Platinum 8488C).", "r²SCAN+SOC residual resistivity in our DFT code, 2 runs (81 atoms): 41 to 42 s each on one H100."]}